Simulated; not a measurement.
{"material": "amorphous Al₈₀Sc₁₂La₈ oxide", "nominal_atomic_percent": {"Al": 32.0, "La": 3.2, "O": 60.0, "Sc": 4.8}, "how_its_cells_were_made": "The learned potential PET-MAD-S 1.6 cooled 6 melts of about 100 atoms (starting temperature 3000 to 3300 K) at 67 to 73 K/ps, with its pressure corrected to DFT's, to 45% of their starting temperature, and then to 300 K in a few ps. VASP, in r²SCAN+rVV10 without spin, then relaxed each glass's atoms and volume at 0 K. Springs kept the hot anions from pairing. So fast a quench leaves more disorder than a real glass has, and the composition may really crystallise or unmix.", "cell": "Number 2 of 6. One cell's values scatter about the glass's.", "atoms_in_the_cell": {"Al": 32, "La": 3, "O": 60, "Sc": 5}, "structure": {"method": "A learned potential's quench, last relaxed in r²SCAN+rVV10 by our DFT code.", "cubic_cell_side_angstrom": 10.554, "positions_angstrom": {"Al": [[0.94, 3.26, 3.83], [1.44, 5.88, 3.96], [9.81, 5.36, 8.83], [5.6, 8.11, 0.33], [2.21, 0.69, 0.19], [2.67, 8.93, 1.47], [7.14, 10.53, 7.63], [10.28, 0.69, 6.48], [6.76, 0.13, 0.11], [0.41, 9.21, 8.27], [6.61, 5.31, 9.24], [7.76, 4.71, 6.48], [6.47, 1.11, 4.88], [9.06, 2.43, 4.51], [6.48, 4.0, 4.08], [3.23, 9.38, 8.91], [3.67, 2.43, 4.56], [10.27, 8.03, 2.4], [4.61, 9.89, 5.65], [2.17, 6.48, 7.94], [4.42, 6.66, 2.73], [3.17, 3.77, 1.8], [6.3, 6.8, 5.11], [8.79, 8.06, 10.23], [10.46, 8.47, 5.26], [3.0, 7.53, 5.3], [8.37, 7.68, 7.31], [1.91, 3.98, 9.43], [0.42, 4.04, 6.7], [5.31, 8.06, 7.71], [5.98, 4.88, 1.16], [9.85, 0.08, 0.48]], "La": [[9.61, 4.86, 1.56], [8.27, 2.55, 9.06], [7.52, 9.24, 3.02]], "O": [[6.73, 4.09, 7.76], [9.94, 9.34, 9.71], [5.83, 5.12, 5.29], [7.08, 8.79, 7.7], [3.18, 6.41, 3.93], [2.2, 9.43, 10.43], [9.52, 9.64, 1.87], [9.85, 8.58, 6.93], [8.94, 6.96, 8.81], [8.1, 1.0, 4.3], [0.27, 6.36, 2.78], [3.3, 9.11, 4.65], [7.86, 6.51, 6.08], [2.88, 3.05, 0.17], [0.8, 4.58, 5.04], [5.61, 10.43, 3.95], [6.43, 0.82, 9.01], [0.59, 1.2, 0.31], [3.42, 6.58, 6.7], [6.27, 6.41, 0.29], [5.86, 3.96, 10.22], [3.29, 0.74, 9.28], [4.39, 5.09, 1.88], [5.77, 1.52, 0.8], [9.28, 4.27, 7.4], [8.71, 0.73, 7.36], [10.31, 2.34, 5.8], [2.96, 0.16, 1.84], [0.29, 10.2, 5.1], [6.03, 7.11, 3.38], [4.69, 8.45, 9.43], [1.77, 4.33, 2.68], [1.91, 1.88, 4.04], [5.79, 6.37, 8.06], [5.77, 9.68, 1.36], [7.28, 8.9, 10.36], [0.96, 0.22, 7.65], [8.33, 4.78, 9.86], [7.99, 3.74, 5.02], [0.36, 4.61, 10.07], [3.58, 0.89, 5.51], [3.0, 5.23, 8.85], [4.28, 2.87, 8.01], [6.07, 0.34, 6.35], [9.91, 3.0, 3.12], [8.35, 0.95, 0.25], [5.46, 8.13, 5.82], [9.27, 7.2, 1.09], [1.22, 7.33, 5.19], [1.36, 8.8, 2.61], [3.28, 3.57, 5.82], [7.03, 4.38, 2.46], [3.96, 2.57, 2.77], [0.63, 5.69, 7.63], [5.61, 2.56, 4.54], [4.05, 9.41, 7.32], [1.37, 3.09, 7.94], [1.84, 8.18, 8.31], [9.3, 8.14, 4.01], [4.02, 7.82, 1.48]], "Sc": [[4.82, 0.77, 2.29], [4.47, 4.67, 7.09], [4.78, 2.25, 9.76], [2.83, 1.76, 7.28], [1.94, 10.45, 3.96]]}}, "density": {"method": "The volume that VASP's r²SCAN+rVV10 gave after the learned potential's quench.", "known_error": "It was 4% from the measured density (root mean square) in 45 oxide glasses and dense films.", "g_per_cm3": 3.48}, "thermal_conductivity": {"method": "Calculated by the harmonic theory of Allen and Feldman, in r²SCAN+rVV10 without spin, by our plane-wave PAW DFT code. That relaxed the cell's atoms again at its volume, to 0.003 eV/Å, and found its force constants by perturbation theory, at 500 eV and Γ. They were interpolated to 4×4×4 wavevectors, with the long-ranged forces of the Born charges. A mode's diffusivity sums its couplings to the others by the heat flux, and we gave that sum's delta function a Gaussian's standard deviation of 1.4 meV, which is four spacings of the lower half of the modes. The modes have Bose–Einstein statistics, and the structure is frozen at every temperature. Anharmonicity, the long free paths of sound waves, any electrons' heat and a film's interfaces are left out.", "known_error": "It usually reads low, and it failed its check on films. For about 55 bulk oxide glasses at room temperature, it gave a median 0.8 of the measured value, and 0.65 to 1.1 for eight in ten. About a quarter of those were measured as diffusivities, which we multiplied by our own heat capacities. For 19 oxide and nitride films the median was 0.8 too, but that range was 0.5 to 1.6, and it predicted the changes between one laboratory's films no better than assuming none. In–Zn and In–Ga–Zn oxides read 0.45 to 0.75, and no oxide of Hf or Zr could be checked. Other temperatures are nearly unchecked, and the cold values can be much lower still, as Si₃N₄'s was at 100 K.", "at_300_k_w_per_m_k": 1.21, "along_x_y_and_z_at_300_k_w_per_m_k": [1.26, 1.18, 1.19], "by_temperature_w_per_m_k": {"100 K": 0.482, "150 K": 0.749, "200 K": 0.952, "250 K": 1.1, "300 K": 1.21, "400 K": 1.35, "500 K": 1.44, "600 K": 1.49}}, "dielectric_response": {"method": "Perturbation theory in r²SCAN+rVV10 by our DFT code, on a shifted 2×2×2 mesh, with the ions' part from the harmonic modes at Γ. One soft mode can dominate that part in a cell.", "known_error": "These weren't themselves checked against measurements. In 356 oxide cells both constants were a median 2% above those of a method in VASP, whose static constant erred by about 25% against measured oxides. That one was 1.6 to 1.8 times too high for five of nine films with much La or Zr, and only 0.4 to 0.6 of the four highest measured constants, those of Nb₂O₅, SrTa₂O₆, LaLuO₃ and a bismuth borate.", "electronic_dielectric_constant": 3.06, "static_dielectric_constant": 10.7, "mean_born_charges_e": {"Al": 2.74, "La": 3.93, "O": -1.95, "Sc": 3.49}}, "run_times": ["r²SCAN+rVV10 relaxation, perturbation theory with a field and Allen–Feldman sums in our DFT code (100 atoms): 423 s on 16 vCPUs (AMD EPYC)."]}